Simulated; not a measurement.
{"formula": "LiTiBr4", "space_group": "P2/m", "property": "band gap", "method": {"name": "HSE06, without phonons or spin–orbit coupling", "program": "dft", "known_error": "In our tests on 44 magnetic insulators of 3d metals, HSE06 missed the measured gap, mostly an edge of absorption, by 0.7 eV on average, and was usually too wide."}, "notes": ["Whether the gap is direct is judged in the zone of the magnetic cell, which is twice as large as the crystal's primitive cell and folds its bands.", "Excitations within a partly filled d shell can absorb light far below this gap.", "The remaining notes are on the crystal's structure and ground state.", "r²SCAN+U+rVV10 can choose the wrong magnetic order, or give one to a crystal that really has none.", "A U can give moments to a compound with one d electron that really has none, as it does the metal SrVO₃, and VO₂, whose ions really pair."], "structure": {"cell": {"a": 6.539, "b": 3.807, "c": 6.187, "beta": 90.44}, "sites": [["Li", "1a", 0, 0, 0], ["Ti", "1e", 0.5, 0.5, 0], ["Br", "2m", 0.3403, 0, 0.2425], ["Br", "2n", 0.1829, 0.5, 0.7629]], "relaxed_in": "r²SCAN+U+rVV10 (U = 1.4 eV on Ti)", "starting_structure": "a calculated one from the Alexandria database"}, "values": {"band_gap_eV": 2.8, "gap_type": "direct", "least_direct_gap_eV": 2.8, "sizes_of_the_largest_moments_within_atomic_spheres_μB": {"Ti": 0.85}}, "ground_state": {"method": "r²SCAN+U+rVV10", "program": "dft", "energy_above_hull_meV_per_atom": 0, "band_gap_eV": 1.93, "magnetic_order": "antiferromagnetic", "kind_of_order_is_decided_in_this_method": false}, "run_times": {"this_property": ["HSE06 single point with band energies (12 atoms, 36 k-points, bands at 7 k-points, spin-polarised): 35 s on 16 vCPUs (Intel Xeon)."]}}